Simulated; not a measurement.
{"formula": "Zn2Ga4Sn", "space_group": "C2/m", "property": "relaxed structure and formation energy", "method": {"name": "r²SCAN", "program": "dft", "known_error": "On alloys and other crystals with few anions or none in our tests, it missed measured formation enthalpies by 0.05 eV per atom and volumes by 1.5% on average. Its competing phases and elements may have used any of our builds. Put on one zero, their energies agreed within 0.13 meV per atom in nine of ten, but about one magnetic run in fifty ended in another state."}, "notes": ["DFT took every step of the relaxation. No distortion of lower symmetry was looked for, except any that an order of spins or orbitals brings, so the crystal may be unstable against one.", "The values with spin–orbit coupling rest on a further run, with no atom moved. All the others leave it out.", "The hull is built from a list of measured and predicted phases of these elements, in the same method. Most of those were relaxed by a learned potential and then loosely by DFT, which in a few left the potential's cell as it was.", "The states at the Fermi level are averaged over about 0.1 eV.", "The formation energy is relative to hcp Zn, α-Ga and grey Sn.", "Our list of phases has no other structure of this formula, so none was compared.", "r²SCAN puts grey tin, the reference for Sn, about 0.1 eV per atom too far below white tin, the metal (against the real difference in Mehl et al., arXiv:2010.07168). So a metal's formation energy can be about 0.1 eV too high for each Sn atom, as our fit to measured intermetallics also finds, with a wide scatter. That changes its energy above the hull only where elemental Sn is a competing phase."], "structure": {"cell": {"a": 9.313, "b": 6.604, "c": 4.932, "beta": 121.64}, "sites": [["Zn", "4i", 0.4898, 0, 0.2406], ["Ga", "8j", 0.2032, 0.197, 0.7014], ["Sn", "2a", 0, 0, 0]], "relaxed_in": "r²SCAN", "before_relaxation": {"source": "a calculated one from the Alexandria database", "space_group": "C2/m", "cell": {"a": 8.903, "b": 6.615, "c": 5.246, "beta": 119.55}, "sites": [["Zn", "4i", 0.4967, 0, 0.2446], ["Ga", "8j", 0.2022, 0.2021, 0.7036], ["Sn", "2a", 0, 0, 0]]}}, "values": {"formation_energy_eV_per_atom": 0.129, "energy_above_hull_meV_per_atom": 129, "cohesive_energy_eV_per_atom": 2.38, "band_gap_eV": 0.0, "states_at_fermi_level_per_eV_per_atom": 0.3, "unenhanced_sommerfeld_coefficient_mJ_per_K2_per_mol_of_atoms": 0.71, "density_g_per_cm3": 6.79, "volume_Å3_per_atom": 18.45, "magnetic_order": "none", "formation_energy_with_spin_orbit_eV_per_atom": 0.13, "band_gap_with_spin_orbit_eV": 0.0, "states_at_fermi_level_with_spin_orbit_per_eV_per_atom": 0.3, "dimensions_of_bonding": 3, "is_polar": false, "nearest_neighbours_Å": {"Zn–Zn": 2.46, "Ga–Ga": 2.6, "Ga–Sn": 3.09}, "neighbours": {"Zn": "2 Zn at 2.46 and 2.48 Å (173° apart) and 8 Ga at 2.80 to 3.02 Å", "Ga": "4 Ga (3 at 2.60 to 2.69 and 1 at 3.22 Å), 4 Zn at 2.80 to 3.02 Å and 3 Sn (1 at 3.09 and 2 at 3.22 Å)", "Sn": "12 Ga (4 at 3.09 and 8 at 3.22 Å)"}, "shortest_distances_of_other_pairs_Å": {"Zn–Sn": 3.53}, "lowest_mixture_of_other_formulas": [{"formula": "Ga", "share_of_atoms": 0.571}, {"formula": "Zn", "share_of_atoms": 0.286}, {"formula": "Sn", "share_of_atoms": 0.143}], "energy_above_that_mixture_meV_per_atom": 129}, "notes_on_the_results": {"notes": ["No moments survive from a start with parallel spins."]}, "run_times": {"relaxation_and_ground_state": ["The learned potential PET-MAD, first guess at the structure, which DFT may not use (7 atoms): 12 s on 4 vCPUs (AMD EPYC).", "r²SCAN single point, 6 runs (7 atoms): from 7 s (252 k-points, light settings) to 16 s (252 k-points, spin-polarised, light settings) on 4 vCPUs, summing to 66 s.", "r²SCAN relaxation, 6 runs (7 atoms): from 9 s (320 k-points, 3 steps) to 29 s (720 k-points, 10 steps) on 16 vCPUs (AMD EPYC), summing to 1.9 min.", "r²SCAN relaxation, 2 runs (7 atoms): 22 s (126 k-points, 7 steps) and 25 s (105 k-points, 11 steps) on 4 vCPUs (Intel Xeon).", "r²SCAN single point with band energies (7 atoms, 392 k-points, bands at 468 k-points): 12 s on 16 vCPUs (AMD EPYC).", "r²SCAN single point with density of states (7 atoms, 150 k-points, 1,200-point k-mesh for the density of states): 10 s on 16 vCPUs (AMD EPYC).", "r²SCAN+SOC single point with density of states (7 atoms, 150 k-points, 1,200-point k-mesh for the density of states): 29 s on 16 vCPUs (AMD EPYC).", "Together these used 52 vCPU-minutes."]}}